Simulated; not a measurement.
{"formula": "Tb2CoGa8", "space_group": "P4/mmm", "property": "optical response and colour of a metal", "method": {"name": "r²SCAN", "program": "our DFT code", "known_error": "In our tests on 21 metals, its reflectance near 633 nm missed the measured one by 4 percentage points in the median, but by 19 to 28 in copper, TiN and AuAl₂, and in an earlier test by 38 in VN."}, "notes": ["The spectrum is that of independent particles, without local fields or spin–orbit coupling. The free electrons' damping isn't calculated, but taken as 0.1 eV. The transitions between bands are smeared by 0.1 eV, and their lifetimes, which would smooth peaks and dips, are left out.", "A reflectance is a flat surface's at normal incidence, and the colour is that of its mirror reflection in daylight. They and ε are means over polarisations. The film is free-standing and has that mean ε, and the sunlight is AM1.5G. The sphere is far smaller than the wavelength, and a value for a range is a mean over photon energy.", "The 4f electrons of Tb are held in the core, so every transition from or to them is missing.", "The lowest plasmon is taken as the first energy at which ε₁ rises through zero with an ε₂ under 2, or under 5 if that zero is sharp. The strongest peak of energy loss can lie far higher. Over 8 eV ε₁ often grazes zero, so the plasmon can be many eV wide, and another zero could have counted. Its energy hasn't been tested against measurement.", "The remaining notes are on the crystal's structure and ground state.", "Tb is calculated as trivalent, with its 4f electrons held in the core, so their moment and levels are left out. Its PAW file is pslibrary's, regenerated with an added f projector that was set by agreement with VASP.", "r²SCAN puts the magnetic metals Cr, Fe and Co too low in energy beside many of their compounds, so one that has been made can seem unstable, most of all where that element is among its competing phases."], "structure": {"cell": {"a": 4.206, "c": 11.027}, "sites": [["Tb", "2g", 0, 0, 0.3055], ["Co", "1a", 0, 0, 0], ["Ga", "2e", 0, 0.5, 0.5], ["Ga", "2h", 0.5, 0.5, 0.3024], ["Ga", "4i", 0, 0.5, 0.1151]], "relaxed_in": "r²SCAN", "starting_structure": "a calculated one from the Materials Project"}, "values": {"unscreened_plasma_energy_of_free_electrons_eV": 5.12, "least_unscreened_plasma_energy_over_polarisations_eV": 3.29, "polarisation_of_plasmon_and_onset": "across c", "lowest_plasmon_eV": 14.73, "interband_onset_eV": null, "reflectance_percent": {"450 nm": 61, "550 nm": 62, "633 nm": 64, "650 nm": 64}, "permittivity_at_633_nm": {"ε1": -4.6, "ε2": 32}, "interband_ε2": {"0.5 eV": 40, "0.75 eV": 33, "1 eV": 41, "1.25 eV": 37, "1.5 eV": 34, "2 eV": 31, "3 eV": 19, "5 eV": 7.1}, "plasmonic_quality_−ε1/ε2_at_633_nm": 0.14, "colour_CIELAB": {"L*": 83, "a*": 1, "b*": 2, "C*": 2}, "sunlight_absorbed_by_an_opaque_piece_percent": 36, "daylight_through_a_10_nm_film_percent": 15, "width_of_hyperbolic_range_eV": 0.0, "absorption_of_a_small_sphere_in_water_um2_per_um3": {"400 to 700 nm": 11, "700 to 1350 nm": 3.9}, "mean_interband_ε2_from_800_to_2500_nm": 37}, "ground_state": {"method": "r²SCAN", "program": "our DFT code", "energy_above_hull_meV_per_atom": 18, "magnetic_order_without_4f_moments": "none"}, "notes_on_the_results": {"notes": ["The free electrons' plasma energy is 5.12 eV (5.8 across c and 3.3 along c). The plasmon is given for light polarised across c, where the crystal conducts best. That polarisation's ε₁ first rises through zero at 1.29 eV, but with an ε₂ of 31 that is too damped to count as a plasmon. The lowest zero that is sharp, or has little loss, is the plasmon at 14.73 eV.", "Up to 8 eV, the mean ε₂ of the transitions between bands has a local peak of 41 at 1.0 eV. For light polarised across c, the ε₂ of the transitions between bands is already over 1 at 0.3 eV, the lowest energy that is looked at, so no onset is given. A clear window, in which it stays under 1 just above the plasmon, is looked for only where the plasmon lies under 5 eV.", "At 633 nm, by axis, ε is −8.5 + 30i across c and 3.0 + 37i along c. Depending on the polarisation, it reflects 65% across c and 62% along c, a contrast of 3 points.", "The absorption of a small sphere of it in water has no strong, clear peak between 0.5 and 5 eV, but rises to 75 μm² per μm³ by 5 eV. The sphere's plasmon needs ε₁ near −3.5 and a small ε₂.", "From 0.43 eV to 1.25 eV, ε₁ is negative for one polarisation and positive for another, and that is the widest of several such stretches. But to count as hyperbolic it has to be larger in size than ε₂ in both, and no such range is 0.05 eV wide. Within that stretch it comes nearest at 0.83 eV, where ε is −21 + 31i across c and 31 + 55i along c."]}, "run_times": {"this_property": ["Our DFT code, r²SCAN single point with independent-particle optics (11 atoms, 300 k-points, 73 empty bands): 18 min on 4 vCPUs (AMD EPYC)."]}}